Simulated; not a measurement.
{"formula": "Sr(SCN)2", "space_group": "C2/c", "property": "point defect", "of": {"defect": "F on S's site"}, "method": {"name": "HSE06 supercell at one k-point, with the atoms held where r²SCAN left them after a search in PBEsol, and corrected for its size", "program": "VASP 6.6.1, with our DFT code for the band gap and the permittivities, and pydefect 0.10.1 for the correction", "known_error": "Twenty donors' levels were 0.13 eV from measured ones on average, but the eight deeper than 0.1 eV were 0.3 off and the worst 1.2; it binds localised holes less deeply than our study in r²SCAN, by up to 2 eV in the widest gaps."}, "notes": ["Charges from +1 to −1 were calculated, in a supercell of 56 atoms whose images lie 10.5 Å apart. There, at one mean-value k-point, away from Γ, VASP relaxed ten defect structures with PBEsol, and then, with r²SCAN, the best at each charge that the defect held. A relaxation stops, often at its first step in the second functional, once it is predicted to gain under 4 meV more in the first or 8 meV in the second, and that gain is counted. One that runs out of steps may have up to 50 meV left. The size correction (after Kumagai and Oba) uses a static permittivity of 5.4 to 6.9 by axis.", "Only the nearest neighbours are listed, so longer bonds may be left out.", "The remaining notes are on the crystal's structure and ground state.", "The gap in r²SCAN is typically 20 to 30% too narrow, by our tests."], "caution": "Some of these results are doubtful; see the notes after them.", "values": {"host_band_gap_eV": 5.01, "stable_charges": [1, -1], "transition_levels": [{"charges": "+1/-1", "above_valence_band_eV": 1.17, "below_conduction_band_eV": 3.84}]}, "structure": {"cell": {"a": 10.012, "b": 6.613, "c": 8.127, "beta": 90.42}, "sites": [["Sr", "4e", 0, 0.095, 0.25], ["C", "8f", 0.1182, 0.3594, 0.8957], ["N", "8f", 0.0592, 0.2187, 0.9467], ["S", "8f", 0.2012, 0.4502, 0.3228]], "relaxed_in": "r²SCAN", "starting_structure": "a measured one from the Crystallography Open Database"}, "ground_state": {"method": "r²SCAN", "program": "our DFT code", "energy_above_hull_meV_per_atom": 144, "magnetic_order": "none"}, "notes_on_the_results": {"notes": ["VASP then ran HSE06 on three of the defect's structures and on the perfect cell, with the atoms held. Those are the states that were stable in r²SCAN or might become so, and the hybrid hasn't tested any other charge. The valence-band top is the perfect cell's highest level, moved by r²SCAN's step from its k-point to the true top, and the gap of 5.0 eV is HSE06's by our DFT code.", "As the Fermi level rises through the gap, the defect's charge goes from +1 to −1. (+1/−1) lies 1.17 eV above the valence-band top and 3.84 eV below the conduction-band bottom. It takes more than one electron at once (negative U), and there the charge 0 lies 0.75 eV higher.", "Counting from the valence-band top, the study from r²SCAN's energies, in the same gap, has (+1/0) at 1.02 eV; (0/−1) at 1.03 eV. That study's energy at a charge of 0 isn't plain r²SCAN's, whose self-interaction tends to spread a carrier. The trapped hole's energy is taken from its orbital, as calculated in the same structure without that carrier.", "At a charge of +1, it has 1 C at 1.26 Å, where S had 1 C at 1.62 Å, and lies 0.4 Å off the site. At a charge of −1, it has 2 Sr at 2.29 to 2.32 Å and 1 C at 2.78 Å, where S had 1 C at 1.62 Å (of which 1 C is now 2.85 Å away), and lies 0.9 Å off the site, and one Sr atom has moved 1.3 Å towards the defect's site.", "With self-interaction taken out, the study in r²SCAN traps a hole 1.03 eV from the valence-band top, at a charge of 0. Methods can differ by half an eV or more on such a carrier, even on one structure.", "HSE06 often makes so wide a gap too narrow, by a few tenths of an eV or, in the widest, by over 2 eV, so levels may lie further from one edge or both than is given, and one just inside the true gap may be missed."]}, "run_times": {"this_property": ["Our DFT code, r²SCAN single point (14 atoms, 45 k-points): 9 s on 4 vCPUs (AMD EPYC).", "Our DFT code, HSE06 single point with band energies (14 atoms, 24 k-points, bands at 8 k-points): 95 s on 16 vCPUs (AMD EPYC).", "Our DFT code, r²SCAN single point with band energies (14 atoms, 75 k-points, bands at 4 k-points): 10 s on 4 vCPUs (AMD EPYC).", "Our DFT code, r²SCAN DFPT Γ-point phonons, permittivity and Born charges with their ground state (14 atoms, 45 k-points, further k-points of its own for the field's response): 19 s on 16 vCPUs (AMD EPYC).", "pydefect, finite-size charge corrections, 14 runs: 2 to 4 s each on 4 vCPUs, summing to 34 s.", "Its runs, timed or not, include those on the perfect crystal, and the semilocal search for the defect's structures."]}}